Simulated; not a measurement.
{"formula": "Sc2Au2Sn", "space_group": "P4/mbm", "property": "relaxed structure and formation energy", "method": {"name": "r²SCAN", "program": "our DFT code", "known_error": "On alloys and other crystals with few anions or none in our tests, it missed measured formation enthalpies by 0.05 eV per atom and volumes by 1.5% on average. Its competing phases and elements may have used one too. Put on one zero, their energies agreed within 0.13 meV per atom in nine of ten, but about one magnetic run in fifty ended in another state."}, "notes": ["A learned potential took the relaxation's first steps, and DFT finished it. No distortion of lower symmetry was looked for, except any that an order of spins or orbitals brings, so the crystal may be unstable against one.", "The values with spin–orbit coupling rest on a further run, with no atom moved. All the others leave it out. In our tests on six compounds, our DFT code and VASP differed by 0.01 eV per atom on average in the coupling's effect on the formation energy.", "The hull is built from a list of measured and predicted phases of these elements, in the same method. Most of those were relaxed by a learned potential and then loosely by DFT, which in a few left the potential's cell as it was.", "In our tests the cohesive energies of 22 transition metals missed by 0.4 eV per atom on average, and a compound carries its elements' errors in proportion.", "The states at the Fermi level are averaged over about 0.1 eV.", "The formation energy is relative to hcp Sc (ferromagnetic in r²SCAN, unlike the real metal; the moments lower it by about 40 meV per atom), fcc Au and grey Sn.", "A real form can lie above another if it is made at high pressure or temperature. DFT can also misrank two forms, as r²SCAN puts rutile above anatase, and hcp Co above bcc.", "r²SCAN puts grey tin, the reference for Sn, about 0.1 eV per atom too far below white tin, the metal (against the real difference in Mehl et al., arXiv:2010.07168). So a metal's formation energy can be about 0.1 eV too high for each Sn atom, as our fit to measured intermetallics also finds, with a wide scatter. That changes its energy above the hull only where elemental Sn is a competing phase."], "values": {"formation_energy_eV_per_atom": -0.805, "energy_above_hull_meV_per_atom": 50, "cohesive_energy_eV_per_atom": 4.44, "band_gap_eV": 0.0, "states_at_fermi_level_per_eV_per_atom": 0.34, "unenhanced_sommerfeld_coefficient_mJ_per_K2_per_mol_of_atoms": 0.81, "density_g_per_cm3": 9.83, "volume_Å3_per_atom": 20.35, "magnetic_order": "none", "formation_energy_with_spin_orbit_eV_per_atom": -0.834, "band_gap_with_spin_orbit_eV": 0.0, "states_at_fermi_level_with_spin_orbit_per_eV_per_atom": 0.35, "dimensions_of_bonding": 3, "is_polar": false, "nearest_neighbours_Å": {"Au–Au": 2.79, "Sc–Au": 2.8, "Au–Sn": 2.98}, "neighbours": {"Sc": "6 Au (2 at 2.80 and 4 at 2.88 Å), 4 Sn at 3.33 Å and 3 Sc (2 at 3.52 and 1 at 3.59 Å)", "Au": "1 Au at 2.79 Å, 6 Sc (2 at 2.80 and 4 at 2.88 Å) and 2 Sn at 2.98 Å", "Sn": "4 Au at 2.98 Å, 8 Sc at 3.33 Å and 2 Sn at 3.52 Å"}, "lowest_mixture_of_other_formulas": [{"formula": "ScAuSn", "space_group": "F-43m", "share_of_atoms": 0.6, "formation_energy_eV_per_atom": -0.852, "structure_is_from": "the Materials Project"}, {"formula": "ScAu", "space_group": "Cmcm", "share_of_atoms": 0.4, "formation_energy_eV_per_atom": -0.86, "structure_is_by_analogy": true}], "energy_above_that_mixture_meV_per_atom": 50}, "structure": {"cell": {"a": 7.608, "c": 3.516}, "sites": [["Sc", "4g", 0.1671, 0.6671, 0], ["Au", "4h", 0.3701, 0.8701, 0.5], ["Sn", "2b", 0, 0, 0.5]], "relaxed_in": "r²SCAN", "before_relaxation": {"source": "a calculated one from the Materials Project", "space_group": "P4/mbm", "cell": {"a": 7.587, "c": 3.549}, "sites": [["Sc", "4g", 0.1672, 0.6672, 0], ["Au", "4h", 0.37, 0.87, 0.5], ["Sn", "2b", 0, 0, 0.5]]}}, "notes_on_the_results": {"notes": ["Another structure of this formula, one from the Materials Project in space group P4_2/mnm, lies 17 meV per atom below the crystal. That structure has a formation energy of −0.822 eV per atom and 20.2 Å³ per atom, and is listed with 20 atoms in its primitive cell. On its own mesh of k-points, that structure's gap is zero in r²SCAN.", "The ScAu in the mixture lies 5 meV per atom below a measured form, which is in space group Pm-3m (COD 1510291).", "The relaxed crystal is itself among the listed phases, one from the Materials Project, and the Materials Project or the COD lists a sample in its space group.", "No lower state came from starting with parallel spins."]}, "run_times": {"relaxation_and_ground_state": ["The learned potential PET-MAD, first guess at the structure, which DFT may not use (10 atoms): 22 s on 4 vCPUs (Intel Xeon).", "Our DFT code, r²SCAN single point, 5 runs (10 atoms): from 10 s (160 k-points, light settings) to 17 s (448 k-points) on 4 vCPUs, summing to 70 s.", "Our DFT code, r²SCAN relaxation (10 atoms, 192 k-points, 5 steps): 7 s on 16 vCPUs (AMD EPYC).", "Our DFT code, r²SCAN single point with band energies (10 atoms, 275 k-points, bands at 125 k-points): 10 s on 16 vCPUs (AMD EPYC).", "Our DFT code, r²SCAN single point with density of states (10 atoms, 108 k-points, 864-point k-mesh for the density of states): 20 s on 4 vCPUs (AMD EPYC).", "Our DFT code, r²SCAN+SOC single point with density of states (10 atoms, 108 k-points, 864-point k-mesh for the density of states): 23 s on 16 vCPUs (AMD EPYC).", "Together these used 18 vCPU-minutes."]}}